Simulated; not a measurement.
{"material": "amorphous SiO₂/largely crystalline HfO₂ with an oxide layer of 75% V and 25% Ge", "family": "dipole layers between amorphous silica and largely crystalline hafnia", "design": {"dopant": "Ge", "codopant": "V", "share": 75}, "added_cations_1e14_per_cm2": {"Ge": 1.81, "V": 5.44}, "method": "Learned potentials made this structure. NEP89 quenched the two films, and PET-MAD relaxed them, and then, with every mass set to 25 u, melted the middle of the stack at 5000 K, held it at 3200 K for 4.5 ps, cooled it to 1400 K in 9 ps and then to 100 K, and relaxed it. r²SCAN at 500 eV (PAW, Γ point, dipole correction) then relaxed it for up to 12 steps, towards 0.12 eV/Å. Atoms tagged 0 stayed where the potentials put them, and those tagged 2 moved as one body. The undoped stacks' and crystalline oxides' values were calculated beforehand in the DFT code, with the same PAW files. A threshold shift is the vacuum step of a blank, which is the same stack with a layer of HfO₂, less this stack's.", "check_against_measurements": "This method missed its check: for six elements, differences between mean shifts were 0.32 V off, where 0.25 was allowed and predicting no change gives 0.44. That supports a large change's direction, and not its size. The other quantities are unchecked. No measured shift was compared for Ge. No measured shift was compared for V.", "limits": "There is no silicon channel, gate metal or fixed charge, and the layer was put at the interface by hand. The potentials have no explicit long-range electrostatics. PET-MAD's energies favour large dipoles more than r²SCAN's do, so it probably exaggerates differences between layers. The slab's free faces can set its gap. The melt's height is fixed by an assumed volume for each oxide, which the added thickness mostly repeats.", "note": "This is one small glass. Its step scatters from glass to glass by 0.6 to 1.2 V, depending on the layer, so only the mean of many is a prediction. A state's shares are as the DFT code divides it among the atoms, and another division would give other shares.", "zero_of_the_shifts": "The blank only adds HfO₂ to HfO₂, which should shift nothing, yet its vacuum step lies 0.26 ± 0.05 V from that of the stack with no layer, for an unknown cause. So the zero of these shifts is unsure by about that much, and those from the blank were mostly more negative than the measured ones.", "threshold_shift_of_all_cells_V": {"mean": -0.283, "standard_error": 0.065, "cells": 126, "mean_from_the_stack_with_no_layer": -0.012}, "r2SCAN": {"vacuum_step_hafnia_less_silica_eV": -0.471, "slab_gap_eV": 1.667, "highest_filled_state_shares": {"Si": 0.0, "O": 0.95, "Hf": 0.04, "V": 0.0, "Ge": 0.0}, "lowest_empty_state_shares": {"Si": 0.01, "O": 0.26, "Hf": 0.01, "V": 0.72, "Ge": 0.01}, "threshold_shift_V": -1.134, "largest_force_left_eV_per_angstrom": 0.114, "dopants": {"Ge": {"effective_coordination_number": 3.87, "oxygen_bond_angstrom": 1.758, "share_of_its_oxygens_on_Si": 0.0, "share_of_its_oxygens_on_Hf": 0.86}, "V": {"effective_coordination_number": 3.96, "oxygen_bond_angstrom": 1.729, "share_of_its_oxygens_on_Si": 0.29, "share_of_its_oxygens_on_Hf": 0.54}}, "Si_O_Si_bridges": 44, "oxygens_on_one_Si": 8, "O_O_bonds": 0}, "structure_from_the_learned_potentials": {"cell_angstrom": [10.5, 10.5, 30.0], "elements": "Si Si O O Si O O Si O Si Si Si O O O O Si Si O O O O Si O O O O O Si O Si O O O O O Si O Si O Si O O O O O O O O O Si O Si Si Si Si O Si O O O O O Si Si O O O O O O Si O Hf O Hf O O O O O O O O O Hf O Hf Hf O O O O O O Hf Hf O Hf Hf O O O O O O Hf Hf O Hf Hf Hf O O Hf O Hf O O Hf O Hf O O Hf Hf O Hf O O O O O O Hf O O O O Hf O Hf O O O O O V O V Ge O Ge V O O V O O O O V O O O O V O O O O", "tags": "011000010001101000101101010110100101011010111000000101110001111011010101222121111121211212211212111121122221112122212222222212112221112211221111111111111111111111111111111", "positions_angstrom": [[4.136, 7.156, 6.477], [7.569, 0.258, 11.57], [7.447, 1.595, 10.624], [8.192, 3.64, 8.795], [0.783, 10.255, 6.129], [3.46, 0.611, 9.161], [5.888, 6.121, 8.696], [3.662, 6.701, 11.721], [10.328, 5.417, 8.074], [1.398, 2.364, 6.622], [1.23, 7.497, 6.048], [4.429, 6.812, 14.735], [8.079, 9.554, 10.641], [1.045, 3.868, 6.198], [3.015, 2.836, 10.47], [9.166, 0.664, 8.994], [3.33, 0.616, 7.554], [4.938, 7.411, 9.092], [8.764, 8.681, 13.922], [4.761, 0.127, 7.014], [3.295, 6.116, 15.655], [9.559, 9.443, 16.163], [5.347, 4.935, 7.673], [2.144, 4.16, 20.424], [4.253, 4.158, 8.583], [4.537, 3.864, 16.305], [7.31, 9.97, 7.23], [0.908, 6.502, 10.293], [9.02, 8.267, 10.67], [4.71, 5.647, 6.358], [8.316, 2.962, 10.286], [0.608, 2.029, 8.003], [0.932, 1.259, 5.493], [1.167, 0.858, 10.295], [3.703, 7.352, 8.036], [3.199, 5.363, 10.917], [5.804, 9.42, 7.298], [5.359, 4.13, 11.019], [8.988, 7.213, 13.282], [8.168, 1.87, 6.848], [10.492, 1.53, 9.414], [9.794, 10.191, 6.725], [6.466, 4.342, 13.658], [6.004, 10.257, 11.899], [2.388, 7.64, 12.062], [0.265, 6.257, 5.605], [1.03, 7.616, 7.677], [5.348, 8.243, 6.23], [2.071, 10.156, 7.147], [5.714, 8.797, 8.802], [7.937, 3.423, 7.222], [9.905, 2.671, 10.401], [8.584, 0.428, 7.472], [2.729, 1.246, 10.44], [3.955, 4.12, 10.204], [0.849, 7.391, 11.692], [6.418, 3.913, 7.045], [10.377, 4.962, 6.512], [2.784, 7.264, 5.62], [4.615, 7.467, 10.666], [10.494, 8.71, 11.272], [7.819, 3.886, 11.518], [8.307, 6.067, 14.199], [0.256, 6.779, 8.842], [6.36, 3.698, 12.209], [8.034, 0.914, 15.674], [2.973, 2.084, 6.924], [9.355, 7.609, 9.219], [0.846, 8.879, 5.278], [0.066, 6.789, 12.991], [8.918, 4.305, 6.267], [7.097, 5.227, 14.859], [3.495, 0.317, 24.658], [10.114, 7.315, 23.195], [5.981, 2.066, 22.895], [7.69, 5.348, 20.731], [5.978, 5.564, 22.902], [9.507, 0.275, 20.939], [7.351, 3.353, 20.75], [9.95, 3.945, 21.082], [5.1, 8.801, 19.07], [2.289, 9.719, 19.711], [0.729, 9.063, 22.902], [6.182, 9.25, 16.473], [0.727, 5.566, 22.908], [3.827, 2.259, 16.999], [5.928, 5.591, 19.684], [2.202, 2.066, 24.287], [5.62, 2.194, 20.273], [8.743, 3.814, 24.663], [8.704, 2.07, 22.699], [0.707, 1.917, 19.808], [7.902, 8.898, 18.597], [3.457, 2.072, 22.703], [2.388, 2.015, 15.5], [10.114, 3.815, 23.192], [9.084, 2.212, 20.277], [8.298, 0.511, 12.985], [7.289, 2.014, 17.432], [5.493, 5.109, 17.596], [5.979, 9.064, 22.899], [8.925, 2.984, 18.289], [3.737, 1.919, 19.186], [3.455, 9.063, 22.706], [3.492, 3.815, 24.661], [8.701, 5.564, 22.706], [2.2, 5.564, 24.291], [9.035, 8.887, 20.454], [0.757, 0.73, 17.226], [3.922, 9.164, 20.602], [2.2, 9.064, 24.29], [9.638, 4.843, 17.335], [8.743, 0.318, 24.653], [8.742, 7.315, 24.665], [7.449, 9.063, 24.287], [4.278, 8.4, 14.976], [10.117, 0.315, 23.186], [6.302, 3.814, 24.712], [3.452, 5.564, 22.705], [7.451, 2.066, 24.283], [3.492, 7.314, 24.66], [4.867, 0.316, 23.188], [6.304, 0.317, 24.712], [1.052, 3.813, 24.718], [0.557, 5.647, 20.335], [7.449, 5.564, 24.29], [7.32, 1.216, 19.263], [3.828, 5.603, 20.441], [1.054, 0.316, 24.713], [1.052, 7.317, 24.722], [6.301, 7.316, 24.715], [8.958, 5.507, 19.266], [4.953, 0.359, 21.056], [0.823, 5.436, 18.381], [4.864, 3.815, 23.187], [8.703, 9.061, 22.704], [5.894, 3.181, 18.371], [10.328, 8.759, 18.723], [0.729, 2.067, 22.899], [4.864, 7.313, 23.189], [10.31, 3.118, 16.077], [1.632, 9.549, 17.934], [4.64, 7.329, 21.157], [3.412, 10.142, 16.995], [1.807, 7.702, 17.149], [5.654, 2.253, 12.622], [7.386, 7.544, 20.584], [2.128, 2.714, 19.461], [9.146, 6.722, 16.86], [8.958, 10.398, 14.67], [6.477, 7.769, 19.027], [8.371, 7.216, 11.746], [9.142, 8.334, 17.41], [4.826, 9.854, 15.947], [3.648, 5.583, 18.316], [5.495, 1.178, 16.641], [0.745, 1.756, 15.859], [2.175, 6.755, 20.431], [10.486, 0.733, 14.562], [2.03, 3.17, 17.855], [10.048, 7.298, 21.102], [2.071, 6.041, 16.955], [0.842, 5.452, 16.029], [3.341, 0.661, 11.835], [4.736, 0.319, 14.29], [5.823, 6.162, 15.305], [4.868, 0.745, 12.701], [4.721, 3.785, 21.084], [4.375, 6.435, 13.148], [6.487, 6.848, 17.582], [7.524, 4.407, 16.234]]}, "structure_after_r2SCAN": {"cell_angstrom": [10.5, 10.5, 30.0], "elements": "Si Si O O Si O O Si O Si Si Si O O O O Si Si O O O O Si O O O O O Si O Si O O O O O Si O Si O Si O O O O O O O O O Si O Si Si Si Si O Si O O O O O Si Si O O O O O O Si O Hf O Hf O O O O O O O O O Hf O Hf Hf O O O O O O Hf Hf O Hf Hf O O O O O O Hf Hf O Hf Hf Hf O O Hf O Hf O O Hf O Hf O O Hf Hf O Hf O O O O O O Hf O O O O Hf O Hf O O O O O V O V Ge O Ge V O O V O O O O V O O O O V O O O O", "tags": "011000010001101000101101010110100101011010111000000101110001111011010101222121111121211212211212111121122221112122212222222212112221112211221111111111111111111111111111111", "positions_angstrom": [[4.136, 7.156, 6.477], [7.502, 0.193, 11.427], [7.405, 1.557, 10.516], [8.192, 3.64, 8.795], [0.783, 10.255, 6.129], [3.46, 0.611, 9.161], [5.888, 6.121, 8.696], [3.605, 6.685, 11.65], [10.328, 5.417, 8.074], [1.398, 2.364, 6.622], [1.23, 7.497, 6.048], [4.431, 6.767, 14.582], [8.03, 9.495, 10.506], [1.045, 3.868, 6.198], [2.934, 2.831, 10.431], [9.166, 0.664, 8.994], [3.33, 0.616, 7.554], [4.938, 7.411, 9.092], [8.582, 8.57, 13.802], [4.761, 0.127, 7.014], [3.323, 6.048, 15.496], [9.565, 9.344, 15.954], [5.347, 4.935, 7.673], [2.06, 4.042, 20.138], [4.253, 4.158, 8.583], [4.501, 3.749, 16.036], [7.31, 9.97, 7.23], [0.868, 6.496, 10.297], [8.995, 8.236, 10.594], [4.71, 5.647, 6.358], [8.298, 2.926, 10.262], [0.608, 2.029, 8.003], [0.932, 1.259, 5.493], [1.131, 0.808, 10.267], [3.703, 7.352, 8.036], [3.132, 5.374, 10.814], [5.804, 9.42, 7.298], [5.291, 4.121, 10.983], [8.918, 7.127, 13.174], [8.168, 1.87, 6.848], [10.48, 1.532, 9.408], [9.794, 10.191, 6.725], [6.348, 4.211, 13.595], [5.937, 10.18, 11.714], [2.354, 7.636, 12.04], [0.265, 6.257, 5.605], [1.03, 7.616, 7.677], [5.348, 8.243, 6.23], [2.071, 10.156, 7.147], [5.714, 8.797, 8.802], [7.937, 3.423, 7.222], [9.888, 2.656, 10.407], [8.584, 0.428, 7.472], [2.676, 1.237, 10.412], [3.892, 4.104, 10.175], [0.812, 7.394, 11.683], [6.418, 3.913, 7.045], [10.377, 4.962, 6.512], [2.784, 7.264, 5.62], [4.575, 7.484, 10.645], [10.444, 8.701, 11.243], [7.765, 3.826, 11.488], [8.27, 5.901, 13.997], [0.256, 6.779, 8.842], [6.293, 3.623, 12.131], [7.994, 0.796, 15.496], [2.973, 2.084, 6.924], [9.359, 7.614, 9.145], [0.846, 8.879, 5.278], [0.022, 6.79, 12.964], [8.918, 4.305, 6.267], [7.053, 5.135, 14.708], [3.399, 0.203, 24.363], [10.018, 7.2, 22.9], [5.885, 1.951, 22.6], [7.617, 5.238, 20.448], [5.882, 5.45, 22.607], [9.449, 0.164, 20.66], [7.277, 3.252, 20.47], [9.864, 3.839, 20.788], [5.015, 8.7, 18.792], [2.203, 9.628, 19.415], [0.633, 8.949, 22.607], [6.142, 9.123, 16.343], [0.631, 5.451, 22.613], [3.757, 2.158, 16.714], [5.84, 5.456, 19.427], [2.106, 1.952, 23.992], [5.543, 2.081, 20.012], [8.647, 3.7, 24.368], [8.608, 1.956, 22.404], [0.644, 1.808, 19.508], [7.85, 8.794, 18.332], [3.361, 1.958, 22.408], [2.348, 1.917, 15.195], [10.018, 3.701, 22.897], [9.014, 2.101, 20.023], [8.234, 0.421, 12.834], [7.242, 1.925, 17.213], [5.42, 5.003, 17.36], [5.883, 8.95, 22.604], [8.879, 2.869, 18.036], [3.666, 1.81, 18.893], [3.359, 8.949, 22.411], [3.396, 3.7, 24.366], [8.605, 5.45, 22.411], [2.104, 5.449, 23.996], [8.963, 8.78, 20.185], [0.698, 0.66, 16.947], [3.823, 9.056, 20.318], [2.104, 8.949, 23.995], [9.588, 4.726, 17.068], [8.647, 0.203, 24.358], [8.646, 7.2, 24.37], [7.353, 8.949, 23.992], [4.28, 8.355, 14.758], [10.021, 0.201, 22.891], [6.206, 3.699, 24.418], [3.356, 5.45, 22.41], [7.355, 1.952, 23.988], [3.396, 7.2, 24.365], [4.771, 0.201, 22.893], [6.208, 0.202, 24.418], [0.956, 3.699, 24.424], [0.483, 5.542, 20.061], [7.353, 5.449, 23.995], [7.254, 1.1, 19.013], [3.756, 5.489, 20.182], [0.958, 0.202, 24.418], [0.956, 7.203, 24.427], [6.205, 7.201, 24.42], [8.88, 5.402, 18.97], [4.863, 0.24, 20.764], [0.76, 5.306, 18.112], [4.768, 3.7, 22.892], [8.607, 8.947, 22.41], [5.825, 3.071, 18.117], [10.276, 8.624, 18.469], [0.633, 1.952, 22.604], [4.768, 7.198, 22.894], [10.244, 3.03, 15.796], [1.548, 9.451, 17.649], [4.561, 7.221, 20.86], [3.34, 10.056, 16.764], [1.742, 7.587, 16.907], [5.621, 2.151, 12.463], [7.306, 7.438, 20.319], [2.062, 2.607, 19.169], [9.128, 6.614, 16.555], [8.913, 10.292, 14.498], [6.406, 7.69, 18.772], [8.356, 7.138, 11.618], [9.09, 8.202, 17.163], [4.816, 9.777, 15.801], [3.569, 5.45, 18.067], [5.441, 1.058, 16.406], [0.705, 1.678, 15.58], [2.098, 6.642, 20.147], [10.44, 0.622, 14.324], [1.965, 3.058, 17.549], [9.958, 7.178, 20.811], [2.027, 5.928, 16.72], [0.842, 5.348, 15.744], [3.251, 0.621, 11.8], [4.735, 0.238, 14.136], [5.835, 6.132, 15.126], [4.824, 0.656, 12.562], [4.627, 3.66, 20.8], [4.358, 6.329, 13.018], [6.473, 6.714, 17.371], [7.473, 4.304, 16.062]]}, "run_times": ["melt and quench of 2 cells with the learned potential PET-MAD, 64 runs (171 atoms): 2,425 to 5,981 s each on 4 vCPUs (AMD EPYC, Intel Xeon).", "r²SCAN relaxation, 128 runs (171 atoms): 120 to 1,253 s each on 16 vCPUs (AMD EPYC, Intel Xeon).", "HSE06 single point, 4 runs (171 atoms): 640 to 1,909 s each on 16 vCPUs (AMD EPYC, Intel Xeon)."]}